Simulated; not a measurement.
{"formula": "AgFeV2O7", "space_group": "P-1", "property": "electronic permittivity and Born charges", "method": {"name": "HSE06 perturbation theory, with the ions held, on the structure from r²SCAN+U (U = 2.5 eV on Fe and 1 eV on V), in its magnetic order", "program": "dft", "known_error": "In our tests of HSE06 on 15 magnetic insulators, beside four in which it gave no value or didn't finish, the electronic permittivity was typically 6% from the measured one, and no crystal's mean error was much over 10%, except in two compounds of Eu, whose values were 20 and 51% too high."}, "notes": ["The indices and the reflectance, at normal incidence, hold well below the gap and above the vibrations, and the polarisability is by Clausius and Mossotti's relation. A single permittivity is a mean over directions, and the single index and the reflectance follow from the mean electronic permittivity. The principal indices are listed lowest first, and the birefringence is their spread.", "Tensors have x along a and y in the plane of a and b, and a Born tensor is that of the atom at its site's listed position, with a row for each direction of the field. An element's sites are numbered in the structure's order.", "The structure's stability wasn't tested in HSE06.", "The remaining notes are on the crystal's structure and ground state.", "In our tests on oxides, the gap in r²SCAN with a U missed measured ones by 0.5 eV on average, and was about as often too wide as too narrow.", "r²SCAN+U can choose the wrong magnetic order, or give one to a crystal that really has none."], "structure": {"cell": {"a": 5.617, "b": 7.456, "c": 7.65, "alpha": 64.89, "beta": 89.55, "gamma": 78.83}, "sites": [["Ag", "2i", 0.1682, 0.3363, 0.4601], ["Fe", "2i", 0.1756, 0.3182, 0.9756], ["V", "2i", 0.2975, 0.7817, 0.2467], ["V", "2i", 0.3053, 0.7767, 0.7127], ["O", "2i", 0.08, 0.6544, 0.2271], ["O", "2i", 0.1018, 0.635, 0.8605], ["O", "2i", 0.2087, 0.0156, 0.6609], ["O", "2i", 0.2238, 0.0241, 0.0899], ["O", "2i", 0.3215, 0.7516, 0.4894], ["O", "2i", 0.4114, 0.3013, 0.1749], ["O", "2i", 0.4287, 0.329, 0.794]], "relaxed_in": "r²SCAN+U (U = 2.5 eV on Fe and 1 eV on V)", "starting_structure": "a measured one from the Crystallography Open Database"}, "values": {"electronic_permittivity": 4.68, "refractive_index": 2.16, "principal_refractive_indices": [2.124, 2.16, 2.206], "birefringence": 0.082, "reflectance_below_the_gap": 0.135, "electronic_polarisability_Å3_per_formula_unit": 18.6, "electronic_permittivity_tensor": [[4.75, 0.1, -0.04], [0.1, 4.64, -0.13], [-0.04, -0.13, 4.65]], "born_charges_e": [{"site": "Ag", "mean": 1.32, "tensor": [[1.34, -0.05, -0.09], [-0.05, 1.24, -0.22], [-0.04, -0.06, 1.39]]}, {"site": "Fe", "mean": 5.1, "tensor": [[5.55, 0.22, 0.23], [-0.1, 4.81, 0.37], [0.07, -0.46, 4.94]]}, {"site": "V1", "mean": 4.79, "tensor": [[4.82, 0.22, -0.2], [0.05, 4.7, 0.05], [-0.25, 0.41, 4.87]]}, {"site": "V2", "mean": 4.54, "tensor": [[4.57, -0.01, 0.1], [0.48, 4.0, 0.16], [0.04, 0.15, 5.06]]}, {"site": "O1", "mean": -2.38, "tensor": [[-3.53, -1.55, -0.65], [-1.37, -1.96, -0.2], [-0.57, -0.16, -1.66]]}, {"site": "O2", "mean": -2.73, "tensor": [[-3.3, -0.43, 1.47], [-0.49, -2.38, 0.52], [1.48, 0.72, -2.52]]}, {"site": "O3", "mean": -1.4, "tensor": [[-0.68, 0.35, -0.07], [0.26, -2.62, 0.65], [-0.06, 0.56, -0.89]]}, {"site": "O4", "mean": -2.03, "tensor": [[-0.75, -0.3, 0.15], [0.07, -3.31, 1.63], [-0.06, 1.77, -2.03]]}, {"site": "O5", "mean": -2.65, "tensor": [[-0.97, -0.08, -0.21], [-0.03, -1.66, -1.98], [-0.13, -2.17, -5.32]]}, {"site": "O6", "mean": -2.25, "tensor": [[-3.56, 0.09, -1.61], [-0.2, -0.98, -0.43], [-1.7, -0.11, -2.2]]}, {"site": "O7", "mean": -2.31, "tensor": [[-3.48, 1.55, 0.89], [1.37, -1.83, -0.54], [1.21, -0.66, -1.64]]}]}, "ground_state": {"method": "r²SCAN+U", "program": "dft", "energy_above_hull_meV_per_atom": 0, "magnetic_order": "antiferromagnetic"}, "run_times": {"this_property": ["HSE06 single point (44 atoms, 12 k-points, spin-polarised): 3.1 min on 16 vCPUs (AMD EPYC).", "HSE06 DFPT permittivity and Born charges with their ground state (44 atoms, 12 k-points, further k-points of its own for the field's response, spin-polarised): 23 min on 32 vCPUs (AMD EPYC).", "Together these used 13 vCPU-hours."]}}